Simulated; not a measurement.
{"series": "Ru(CH2CHCHCH2)(PhEt)* → Ru(CH2CHCHCH)(PhEt)* + H* (PhEt is ethylbenzene, C8H10) on Ru(0001)", "what_changes": "the layer that covers the face", "about": "These values are gathered from the members' own records, and the series may have further members that aren't given here. A pair of members is compared in the methods that have both. The methods disagree on it if two put it in opposite orders, each by more than any stated margin, and it's otherwise too close to tell if one is within that margin. Signs are counted likewise. A percentage is null where the mean size is within the margin. Agreement between methods doesn't show that they're right.", "quantities": [{"quantity": "the top above the free molecule, in eV", "methods_and_checks": ["Plane-wave PAW DFT. rev-vdW-DF2 made the structures and vibrations, from starts that learned potentials proposed, and r²SCAN+rVV10, optB88-vdW and RPBE are single points on those structures. optB88-vdW is close kin to rev-vdW-DF2, so their agreement shows little. RPBE has no dispersion, so it binds large fragments too weakly, to the slab and to each other. A star marks what is adsorbed. Energies are electronic, with no zero-point energy unless they say so. PET-MAD ran with D3 dispersion. A covered cell keeps its whole layer, and no barrier to getting through that is counted. Against 15 barriers of small molecules on Ru, Rh, Ir and NiAl, derived from measurements (three are those of functionals that match molecular beams, one of them RPBE), the mean absolute error was 0.41 eV (46% of the mean size) in rev-vdW-DF2, 0.50 (55%) in r²SCAN+rVV10, 0.35 (39%) in optB88-vdW and 0.16 (18%) in RPBE. On average rev-vdW-DF2 put the 7 from the gas 0.56 eV (77%) too low, the 5 splittings on the surface 0.29 eV (31%) too low and the 3 recombinations 0.28 eV (22%) too high. In rev-vdW-DF2, 29 differences between them of over 0.2 eV (0.87 on average) were 58% off, and 86% had the right sign. So rev-vdW-DF2 missed our pass mark (0.2 eV and 25%, with differences under 50% off and 85% right in sign). RPBE met it. Trends between faces are barely tested. No measured case had a halogen, a precursor or a large ligand, or was on Mo or a silicide. That check is of clean faces. Among spectators only two values were checked, water's binding among O on Ru and CO's barrier to burning among O on Rh (with 0.44 of a layer, against the measured 0.5), and the mean absolute error was 0.18 eV (20% of the mean size) in rev-vdW-DF2, 0.33 (37%) in r²SCAN+rVV10, 0.18 (21%) in optB88-vdW and 0.27 (30%) in RPBE. These are too few for a pass."], "members": [{"member": "none", "rev-vdW-DF2": -3.07, "r²SCAN+rVV10": -3.56, "optB88-vdW": -2.86, "RPBE": -0.15}, {"member": "PhEt*, 1 in the cell, or 0.6 a nm² (PhEt is ethylbenzene, C8H10)", "note": "Its own record lists doubts.", "rev-vdW-DF2": -2.88, "r²SCAN+rVV10": -3.37, "optB88-vdW": -2.71, "RPBE": 0.24}, {"member": "PhEt*, 2 in the cell, or 1.3 a nm² (PhEt is ethylbenzene, C8H10)", "note": "Its own record lists doubts.", "rev-vdW-DF2": -2.3, "r²SCAN+rVV10": -2.8, "optB88-vdW": -2.11, "RPBE": 1.38}, {"member": "NH*, 6 in the cell, or 3.8 a nm²", "note": "Its own record lists doubts.", "rev-vdW-DF2": -1.82, "r²SCAN+rVV10": -2.19, "optB88-vdW": -1.61, "RPBE": 1.18}, {"member": "O*, 8 in the cell, or 5.0 a nm²", "note": "Its own record lists doubts.", "rev-vdW-DF2": -2.04, "r²SCAN+rVV10": -2.44, "optB88-vdW": -1.82, "RPBE": 1.14}, {"member": "CO*, 12 in the cell, or 7.5 a nm²", "note": "Its own record lists doubts.", "rev-vdW-DF2": -1.68, "r²SCAN+rVV10": -2.13, "optB88-vdW": -1.35, "RPBE": 3.44}, {"member": "H*, 12 in the cell, or 7.5 a nm²", "note": "Its own record lists doubts.", "rev-vdW-DF2": -2.48, "r²SCAN+rVV10": -2.93, "optB88-vdW": -2.29, "RPBE": 0.54}, {"member": "NH*, 12 in the cell, or 7.5 a nm²", "note": "Its own record lists doubts. ", "rev-vdW-DF2": -0.42, "r²SCAN+rVV10": -0.9, "optB88-vdW": -0.33, "RPBE": 2.96}, {"member": "O*, 12 in the cell, or 7.5 a nm²", "note": "Its own record lists doubts.", "rev-vdW-DF2": -1.6, "r²SCAN+rVV10": -2.02, "optB88-vdW": -1.52, "RPBE": 1.68}, {"member": "H*, 16 in the cell, or 10.1 a nm²", "note": "Its own record lists doubts.", "rev-vdW-DF2": -2.2, "r²SCAN+rVV10": -2.63, "optB88-vdW": -2.01, "RPBE": 0.86}], "agreement": {"margin": 0.05, "all methods but RPBE": {"on_each_member's_sign": {"agree": 10, "disagree": 0}, "on_each_pair's_order": {"agree": 44, "disagree": 1}}, "all methods": {"on_each_member's_sign": {"agree": 1, "disagree": 9}, "on_each_pair's_order": {"agree": 39, "disagree": 5, "too_close_to_tell": 1}}, "r²SCAN+rVV10 against rev-vdW-DF2": {"on_each_member's_sign": {"agree": 10, "disagree": 0}, "on_each_pair's_order": {"agree": 45, "disagree": 0}, "mean_difference": -0.448, "mean_absolute_difference_as_percent_of_the_mean_size": 21.9, "mean_absolute_difference_in_changes_between_members_as_percent_of_their_mean_size": 6.0}, "optB88-vdW against rev-vdW-DF2": {"on_each_member's_sign": {"agree": 10, "disagree": 0}, "on_each_pair's_order": {"agree": 44, "disagree": 1}, "mean_difference": 0.188, "mean_absolute_difference_as_percent_of_the_mean_size": 9.2, "mean_absolute_difference_in_changes_between_members_as_percent_of_their_mean_size": 8.9}, "RPBE against rev-vdW-DF2": {"on_each_member's_sign": {"agree": 1, "disagree": 9}, "on_each_pair's_order": {"agree": 39, "disagree": 5, "too_close_to_tell": 1}, "mean_difference": 3.38, "mean_absolute_difference_as_percent_of_the_mean_size": 164.8, "mean_absolute_difference_in_changes_between_members_as_percent_of_their_mean_size": 70.5}}}]}